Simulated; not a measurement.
{"formula": "Mg2SiO4", "space_group": "P-3m1", "property": "refractive index and optical absorption", "method": {"name": "r²SCAN by independent particles, moved to HSE06's gap, without excitons, local fields, phonons or spin–orbit coupling", "program": "dft", "known_error": "In our tests on 54 crystals with direct gaps over 1.2 eV, it missed the refractive index measured below the gap by 3% on average, while Abbe numbers were about a quarter too high, and absorption near the edge was often only half the measured."}, "notes": ["The onsets share the error of HSE06's gap. In our tests on 19 crystals other than halides to which it gave over 6 eV, HSE06 missed the measured gap, mostly an edge of absorption, by 0.65 eV on average, and was usually too narrow.", "The remaining notes are on the crystal's structure and ground state.", "A real form can lie above another if it is made at high pressure or temperature. DFT can also misrank two forms, as r²SCAN puts rutile above anatase, and hcp Co above bcc.", "The gap in r²SCAN is typically 20 to 30% too narrow, by our tests."], "values": {"refractive_index_at_long_wavelengths": 1.63, "electronic_permittivity": 2.64, "refractive_index_at_589_nm": 1.64, "refractive_index_at_589_nm_by_polarisation": {"across c": 1.63, "along c": 1.65}, "birefringence_at_long_wavelengths": 0.016, "birefringence_at_589_nm": 0.016, "abbe_number": 77, "onset_of_direct_absorption_at_1_per_μm_eV": 7.12, "onset_above_band_gap_eV": 0.45, "onset_of_direct_absorption_at_10_per_μm_eV": 7.76, "direct_absorption_at_589_nm_per_μm": 0, "efficiency_of_an_ideal_solar_cell_0.5_μm_thick_by_direct_absorption_percent": 0.0}, "measured": ["Measured on Mg2SiO4 (forsterite): refractive index 1.67 (at 589 nm, single value for birefringent crystal).", "Measured on Mg2SiO4 (forsterite, Pnma): refractive index 1.63 (at 589 nm, anisotropic crystal).", "Measured on Mg2SiO4 (olivine): refractive index 1.651 (at 589 nm, mean index).", "Measured on Mg2SiO4 (orthorhombic, Pnma): refractive index 1.65 (at 589 nm).", "Measured on Mg2SiO4 (forsterite, Pnma): size of the birefringence 0.035 (at 589 nm).", "Measured on Mg2SiO4 (forsterite, Pnma): size of the birefringence 0.035 (at 589 nm, gamma minus alpha)."], "structure": {"cell": {"a": 5.939, "c": 4.777}, "sites": [["Mg", "1a", 0, 0, 0], ["Mg", "3f", 0.5, 0, 0.5], ["Si", "2d", "1/3", "2/3", 0.073], ["O", "2d", "1/3", "2/3", 0.735], ["O", "6i", 0.1884, 0.8116, 0.2233]], "relaxed_in": "r²SCAN", "starting_structure": "a calculated one from the Materials Project"}, "ground_state": {"method": "r²SCAN", "program": "dft", "energy_above_hull_meV_per_atom": 66, "magnetic_order": "none"}, "notes_on_the_results": {"notes": ["Every transition is moved up by 1.04 eV, which makes the least direct gap 6.67 eV, as in HSE06. That is also its band gap.", "The transition across r²SCAN's least direct gap, at Γ, is forbidden or nearly so: its Kane energy 2|p|²/m is under 0.01 eV. The first transition at that point whose mean Kane energy is 1 eV or more lies 0.45 eV higher.", "Direct absorption that is under 1 per μm, but can still matter in a thick piece, begins at the least direct gap of 6.67 eV.", "Some polarisation reaches 1 per μm at 7.10 eV, and at 7.57 eV all of them do, a spread of 0.46 eV. By axis, it is first reached at 7.10 eV across c and 7.57 eV along c.", "Up to 14 eV, the mean ε₂, smoothed, has a peak of 3.5 at 13.8 eV.", "The remaining notes are on the crystal's structure and ground state.", "The crystal lies 66 meV per atom above another structure of this formula, a measured one (COD 9014297) in space group Pnma."]}, "run_times": {"this_property": ["HSE06 single point (14 atoms, 48 k-points): 11 s on 16 vCPUs (Intel Xeon).", "r²SCAN single point with independent-particle optics, 2 runs (14 atoms, 150 k-points): 5 s (1 k-point for the optics, 26 empty bands) and 2.0 min (38 empty bands) on 4 vCPUs (AMD EPYC).", "Together these used 11 vCPU-minutes."]}}